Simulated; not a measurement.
{"formula": "K2NpCl6", "space_group": "C2/m", "property": "magnetic ground state among collinear orders", "method": {"name": "r²SCAN+rVV10", "program": "dft", "known_error": "On compounds of Ce, Yb and the actinides in our tests, it told rightly whether a magnet has a net moment or is an antiferromagnet in 29 of 41, and gave moments to 30 of 43 that have no magnetic order."}, "notes": ["The moments are spins alone, and a site's is that within a sphere whose radius is about 0.4 of its atom's shortest bond.", "The values with spin–orbit coupling rest on a further run, with no atom moved and the spins started along c. All the others leave it out. A small change in an actinide's spin doesn't show that the coupling matters little.", "A partly filled 5f shell has several states in r²SCAN, and a calculation can end in one that is up to 0.1 eV per atom above the lowest, with another gap and another ranking of the magnetic orders.", "The moments on neptunium are the spins alone, without the orbital moment, which opposes the spin and is usually as large or larger. The real moments on neptunium, and their order, may be quite different, or they may vanish.", "r²SCAN puts the filled 5f levels of neptunium too high and the empty ones too low, so the real gap may be much wider than r²SCAN's, as it was by 1.5 to 2 eV in our tests of three dioxides.", "With spin–orbit coupling a gap in r²SCAN+rVV10 is usually too narrow, so it needn't be nearer the real one than the gap without."], "caution": "Some of these results are doubtful; see the notes after them.", "values": {"magnetic_order": "ferromagnetic", "kind_of_order_is_decided_in_this_method": false, "net_moment_μB_per_formula_unit": 3.0, "magnetisation_T": 0.13, "site_moments_μB": {"Np": 2.85}, "with_spin_orbit": {"sizes_of_spin_moments_μB": {"Np": 2.71}, "net_spin_moment_μB_per_formula_unit": 2.87}, "without_it_on_the_same_k_points": {"sizes_of_spin_moments_μB": {"Np": 2.85}, "net_spin_moment_μB_per_formula_unit": 3.0}, "list_of_orders": [{"order": "spins opposed in all of the Np–Np pairs at 7.14 Å, half at 7.17 Å, half at 7.22 Å and none at 7.36 Å", "energy_meV_per_magnetic_atom": -0.2}, {"order": "spins opposed in none of the Np–Np pairs at 7.14 Å, all at 7.17 Å, none at 7.22 Å and all at 7.36 Å", "energy_meV_per_magnetic_atom": -0.1}, {"order": "spins opposed in none of the Np–Np pairs at 7.14 Å, none at 7.17 Å, all at 7.22 Å and all at 7.36 Å", "energy_meV_per_magnetic_atom": 0.0}, {"order": "spins opposed in none of the Np–Np pairs at 7.14 Å, all at 7.17 Å, all at 7.22 Å and none at 7.36 Å", "energy_meV_per_magnetic_atom": 0.0}, {"order": "parallel spins", "energy_meV_per_magnetic_atom": 0}]}, "structure": {"cell": {"a": 12.426, "b": 7.14, "c": 7.356, "beta": 125.7}, "sites": [["K", "4i", 0.242, 0, 0.7301], ["Np", "2a", 0, 0, 0], ["Cl", "4i", 0.2498, 0, 0.161], ["Cl", "8j", 0.0465, 0.2533, 0.2921]], "relaxed_in": "r²SCAN+rVV10", "starting_structure": "a guess, made by putting other elements into another crystal's structure, and relaxing or resizing it with learned potentials"}, "ground_state": {"method": "r²SCAN+rVV10", "program": "dft", "energy_above_hull_meV_per_atom": 12}, "notes_on_the_results": {"notes": ["By their coarse meshes of k-points, the list's energies can be several meV off.", "The crystal lies 12 meV per atom above another structure of this formula, one from Alexandria in space group P2_1/c.", "The magnetic order is undecided, since the lowest states are too close to rank with confidence. One of them has opposed spins and no net moment, and the values are for another. The spins lie 7.1 Å or more apart and hardly couple, so they would be paramagnetic at all but the lowest temperatures.", "This is the lowest state found from seven collinear starts. The list's distances and energies, per Np, are from rougher runs with fewer k-points, on the structure relaxed from parallel spins. With the full k-points, and relaxed only where that promised a gain, the best other state lies within 0.1 meV per Np of it. The gap depends on the order: in r²SCAN+rVV10 and on the same k-points, another state, with opposed spins and no net moment, has a gap that is 0.09 eV wider. The list leaves out further states, from 0.0 up."]}}